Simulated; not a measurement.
{"formula": "NiPd2Ge4", "space_group": "R-3m", "property": "plasma frequency and Fermi velocity", "method": {"name": "r²SCAN", "program": "The DFT code and BoltzTraP2 26.3.1", "known_error": "In our tests on 28 metals, its plasma frequencies missed the measured ones by 13% in the median and were mostly too high, most of all in the magnets Fe and FeSn, at 1.7 and 2.6 times the measured."}, "notes": ["BoltzTraP2 interpolated the bands from 540 irreducible k-points. The sums over the Fermi surface are at 300 K, without spin–orbit coupling. The plasma frequency is Drude's, unscreened. All electrons are taken to have one mean free path λ, which isn't calculated. Correlations that make electrons heavier are left out."], "values": {"plasma_frequency_eV": 6.23, "rms_fermi_velocity_1e5_m_per_s": 8.53, "resistivity_times_mean_free_path_1e-16_ohm_m2": 11.1, "lowest_plasma_frequency_eV": 4.3, "highest_plasma_frequency_eV": 7.0, "resistivity_times_mean_free_path_along_best_axis_1e-16_ohm_m2": 8.84, "resistivity_times_mean_free_path_along_worst_axis_1e-16_ohm_m2": 22.5}, "structure": {"cell": {"a": 3.856, "c": 26.74}, "sites": [["Ni", "3a", 0, 0, 0], ["Pd", "6c", 0, 0, 0.095], ["Ge", "6c", 0, 0, 0.1948], ["Ge", "6c", 0, 0, 0.3714]], "relaxed_in": "r²SCAN", "starting_structure": "a calculated one from the Alexandria database"}, "ground_state": {"method": "r²SCAN", "program": "dft", "energy_above_hull_meV_per_atom": 119, "magnetic_order": "none"}, "notes_on_the_results": {"notes": ["The plasma frequency is 7.00 eV in the ab plane and 4.30 along c, with a root mean square of 6.23. On their own k-mesh, these sums have 0.34 states per eV and atom at the Fermi level.", "The resistivity times λ is 8.84 × 10⁻¹⁶ Ω m² in the ab plane and 22.5 along c, with a harmonic mean of 11.1."]}, "run_times": {"this_property": ["r²SCAN single point with band energies (7 atoms, 400 k-points, bands at 80 k-points): 21 s on 4 vCPUs (Intel Xeon).", "r²SCAN single point with band energies, 4 runs (7 atoms, 400 k-points): from 9 s (bands at 264 k-points) to 14 s (bands at 320 k-points) on 16 vCPUs (Intel Xeon), summing to 42 s.", "BoltzTraP2, band interpolation and Boltzmann transport, 3 runs (7 atoms): from 7 s (6 bands, 80 irreducible k-points) to 10 s (7 bands, 264 irreducible k-points) on 4 vCPUs (AMD EPYC), summing to 26 s.", "Together these used 14 vCPU-minutes."]}}